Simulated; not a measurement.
{"formula": "SrCdAsH", "space_group": "P6_3mc", "property": "relaxed structure and formation energy", "method": {"name": "r²SCAN", "program": "dft", "known_error": "On compounds other than oxides and halides in our tests, it missed measured formation enthalpies by 0.06 eV per atom and volumes by 1.6% on average. Its competing phases and elements may have used any of our builds. Put on one zero, their energies agreed within 0.13 meV per atom in nine of ten, but about one magnetic run in fifty ended in another state."}, "notes": ["A learned potential took the relaxation's first steps, and DFT finished it. No distortion of lower symmetry was looked for, except any that an order of spins or orbitals brings, so the crystal may be unstable against one.", "The hull is built from a list of measured and predicted phases of these elements, in the same method. Most of those were relaxed by a learned potential and then loosely by DFT, which in a few left the potential's cell as it was.", "The formation energy leaves out zero-point energy, which matters with so much hydrogen.", "The formation energy is relative to fcc Sr (ferromagnetic in r²SCAN, unlike the real metal; the moments lower that metal by about 8 meV per Sr atom), hcp Cd, black As (not its usual form) and H₂ molecules.", "Our list of phases has no other structure of this formula, so none was compared.", "The gap in r²SCAN is typically 20 to 30% too narrow, by our tests."], "values": {"formation_energy_eV_per_atom": -0.768, "energy_above_hull_meV_per_atom": 0, "cohesive_energy_eV_per_atom": 2.79, "band_gap_eV": 1.5, "gap_is_direct": false, "least_direct_gap_eV": 1.52, "density_g_per_cm3": 5.16, "volume_Å3_per_atom": 22.2, "magnetic_order": "none", "dimensions_of_bonding": 3, "is_polar": true, "nearest_neighbours_Å": {"Cd–H": 1.88, "Sr–H": 2.65, "Cd–As": 2.69}, "neighbours": {"Sr": "3 H at 2.65 Å and 4 As (3 at 3.17 and 1 at 3.33 Å)", "Cd": "1 H at 1.88 Å and 3 As at 2.69 Å [CdHAs₃ tetrahedron]", "As": "3 Cd at 2.69 Å and 4 Sr (3 at 3.17 and 1 at 3.33 Å)", "H": "1 Cd at 1.88 Å and 3 Sr at 2.65 Å"}, "shortest_distances_of_other_pairs_Å": {"Sr–Cd": 3.61}, "lowest_mixture_of_other_formulas": [{"formula": "SrCd2As2", "space_group": "P-3m1", "share_of_atoms": 0.625, "formation_energy_eV_per_atom": -0.787, "structure_is_from": "the Materials Project"}, {"formula": "SrH2", "space_group": "Pnma", "share_of_atoms": 0.375, "formation_energy_eV_per_atom": -0.661, "structure_is_from": "the Materials Project"}], "energy_above_that_mixture_meV_per_atom": -28}, "structure": {"cell": {"a": 4.447, "c": 10.368}, "sites": [["Sr", "2b", "1/3", "2/3", 0], ["Cd", "2a", 0, 0, 0.2443], ["As", "2b", "1/3", "2/3", 0.321], ["H", "2a", 0, 0, 0.0629]], "relaxed_in": "r²SCAN", "before_relaxation": {"source": "a calculated one from the Alexandria database", "space_group": "P6_3mc", "cell": {"a": 4.477, "c": 10.388}, "sites": [["Sr", "2b", "1/3", "2/3", 0], ["Cd", "2a", 0, 0, 0.2433], ["As", "2b", "1/3", "2/3", 0.3211], ["H", "2a", 0, 0, 0.0607]]}}, "notes_on_the_results": {"notes": ["Through its 4 As and 3 H, Sr shares edges with 6 Sr and 6 Cd, and corners with 6 Sr and 3 Cd. Through its 3 As and 1 H, Cd shares edges with 6 Sr, and corners with 3 Sr and 6 Cd (Cd–As–Cd 112°).", "The relaxed crystal is itself among the listed phases, one from Alexandria.", "No moments survive from a start with parallel spins.", "The band gap is indirect, from a point near k = (0.02, 0.02, 0) to Γ. At their nearest, the two edges' k-points lie 0.06 Å⁻¹ apart. The least direct gap lies at a point near k = (0.02, 0, 0). Here k is in the reciprocal axes of the conventional cell."]}, "run_times": {"relaxation_and_ground_state": ["The learned potential PET-MAD, first guess at the structure, which DFT may not use (8 atoms): 10 s on 4 vCPUs (Intel Xeon).", "r²SCAN single point, 2 runs (8 atoms): 9 s (75 k-points, spin-polarised) and 11 s (324 k-points) on 4 vCPUs (AMD EPYC).", "r²SCAN relaxation (8 atoms, 75 k-points, 5 steps): 10 s on 4 vCPUs (AMD EPYC).", "r²SCAN single point with band energies, 3 runs (8 atoms, 75 k-points): from 5 s (bands at 3 k-points) to 11 s (bands at 45 k-points) on 4 vCPUs (AMD EPYC), summing to 24 s.", "Together these used 4.3 vCPU-minutes."]}}